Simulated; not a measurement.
{"formula": "Cs2YF5", "space_group": "P4/mmm", "property": "electric field gradients and quadrupole couplings", "method": {"name": "r²SCAN", "program": "dft", "known_error": "In our tests on 74 crystals, 83 quadrupole couplings of various elements lay typically 10% from the measured ones, and within 25% four times in five, though small ones can be far off."}, "notes": ["The gradients are for atoms at rest. Vzz is the tensor's principal value of largest size. A coupling is the size of eQVzz/h, for the isotope's tabulated quadrupole moment Q (Stone, IAEA, INDC(NDS)-0833, 2021). A site's number counts its element's sites in the structure's order.", "The remaining notes are on the crystal's structure and ground state.", "The gap of a halide in r²SCAN is typically 25 to 35% too narrow, by our tests."], "structure": {"cell": {"a": 6.805, "c": 4.363}, "sites": [["Cs", "2e", 0, 0.5, 0.5], ["Y", "1a", 0, 0, 0], ["F", "1b", 0, 0, 0.5], ["F", "4j", 0.2228, 0.2228, 0]], "relaxed_in": "r²SCAN", "starting_structure": "a calculated one, made by putting other elements into a structure from the Materials Project or the Crystallography Open Database and relaxing it with the learned potential PET-OMat"}, "values": {"sites": {"Cs": {"Vzz_1e21_V_per_m2": -3.92, "asymmetry": 0.42, "Vzz_axis": "along c", "isotope": "133Cs", "quadrupole_coupling_size_MHz": 0.326, "highest_NQR_line_MHz": 0.068}, "Y": {"Vzz_1e21_V_per_m2": 6.88, "asymmetry": 0.0}, "F1": {"Vzz_1e21_V_per_m2": 1.95, "asymmetry": 0.0}, "F2": {"Vzz_1e21_V_per_m2": 0.73, "asymmetry": 0.63}}}, "ground_state": {"method": "r²SCAN", "program": "dft", "energy_above_hull_meV_per_atom": 58, "magnetic_order": "none"}, "run_times": {"this_property": ["r²SCAN single point with electric field gradients (8 atoms, 180 k-points): 9 s on 4 vCPUs (Intel Xeon)."]}}